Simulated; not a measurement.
{"formula": "C7H3AgN2O6", "space_group": "P2_1/c", "property": "spin–orbit splittings at the band edges", "method": {"name": "r²SCAN with spin–orbit coupling", "program": "dft", "known_error": "In our tests on 11 semiconductors with no atom heavier than tellurium, r²SCAN's split-off energies were typically 5% under the measured ones (in Carrier and Wei, arXiv:cond-mat/0403409), while its gaps are usually too narrow, and its spin splittings have had only one test against measurement (Sakano et al., arXiv:1205.3005)."}, "notes": ["The bands, and so the gap, were made self-consistent with spin–orbit coupling, with no atom moved.", "The crystal has an inversion, which with time reversal keeps every level twofold, so no band's spins are split.", "Coordinates of k are in the reciprocal axes of the conventional cell.", "The remaining notes are on the crystal's structure and ground state.", "r²SCAN+rVV10 puts Cu's and Ag's filled d levels too high, so such a compound's gap is typically 0.6 to 1.1 eV too narrow, and can close."], "structure": {"cell": {"a": 5.401, "b": 9.082, "c": 16.032, "beta": 94.17}, "sites": [["Ag", "4e", 0.186, 0.0882, 0.4698], ["C", "4e", 0.2201, 0.5117, 0.6753], ["C", "4e", 0.3108, 0.5434, 0.1411], ["C", "4e", 0.3432, 0.6373, 0.2876], ["C", "4e", 0.3251, 0.0622, 0.111], ["C", "4e", 0.3228, 0.5113, 0.7573], ["C", "4e", 0.4531, 0.5613, 0.2247], ["C", "4e", 0.4565, 0.6376, 0.368], ["O", "4e", 0.0821, 0.1061, 0.9189], ["O", "4e", 0.1081, 0.1543, 0.7877], ["O", "4e", 0.0985, 0.5997, 0.1344], ["O", "4e", 0.1263, 0.7339, 0.9156], ["O", "4e", 0.4129, 0.0312, 0.5866], ["O", "4e", 0.4352, 0.7131, 0.5048], ["N", "4e", -0.0057, 0.5972, 0.6549], ["N", "4e", 0.3313, 0.7113, 0.4344], ["H", "4e", 0.1651, 0.6899, 0.2741], ["H", "4e", 0.2423, 0.0598, 0.0477], ["H", "4e", 0.2322, 0.5688, 0.8057]], "relaxed_in": "r²SCAN+rVV10", "starting_structure": "a measured one from the Crystallography Open Database"}, "values": {"r²SCAN_gap_without_the_coupling_eV": 1.17, "r²SCAN_gap_with_the_coupling_eV": 1.14, "valence_top_at": "near k = (0.5, 0.5, −0.33)", "conduction_bottom_at": "zone-boundary point k = (0.5, 0, 0)", "valence_spin_splitting_meV": 0, "valence_spin_splitting_coefficient_α_eV_Å": 0, "conduction_spin_splitting_meV": 0, "conduction_spin_splitting_coefficient_α_eV_Å": 0}, "ground_state": {"method": "r²SCAN+rVV10", "program": "dft", "energy_above_hull_meV_per_atom": 531, "magnetic_order": "none"}, "notes_on_the_results": {"notes": ["Without the coupling, neither edge is a threefold level that lies clear of the other bands, so no split-off energy is given.", "The remaining notes are on the crystal's structure and ground state.", "Its volume ends 8% smaller and its cell's b ends 7% shorter than in the measured structure from which it began. The calculation leaves out thermal and zero-point expansion."]}, "run_times": {"this_property": ["r²SCAN single point, 2 runs (76 atoms): 14 s (16 k-points) and 20 s (48 k-points) on 16 vCPUs (AMD EPYC).", "r²SCAN single point with band energies, 3 runs (76 atoms, 16 k-points): from 12 s (bands at 10 k-points) to 37 s (bands at 63 k-points) on 16 vCPUs (AMD EPYC), summing to 77 s.", "r²SCAN+SOC single point with band energies (76 atoms, 16 k-points, with a search for the band edges over many further k-points): 32 s on 16 vCPUs (AMD EPYC).", "Together these used 38 vCPU-minutes."]}}